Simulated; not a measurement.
{"formula": "ScNb3C4", "space_group": "Cmmm", "property": "plasma frequency and Fermi velocity", "method": {"name": "r²SCAN", "program": "The DFT code and BoltzTraP2 26.3.1", "known_error": "In our tests on 28 metals, its plasma frequencies missed the measured ones by 13% in the median and were mostly too high, most of all in the magnets Fe and FeSn, at 1.7 and 2.6 times the measured."}, "notes": ["BoltzTraP2 interpolated the bands from 944 irreducible k-points. The sums over the Fermi surface are at 300 K, without spin–orbit coupling. The plasma frequency is Drude's, unscreened. All electrons are taken to have one mean free path λ, which isn't calculated. Correlations that make electrons heavier are left out."], "values": {"plasma_frequency_eV": 5.13, "rms_fermi_velocity_1e5_m_per_s": 6.33, "resistivity_times_mean_free_path_1e-16_ohm_m2": 12.4, "lowest_plasma_frequency_eV": 4.84, "highest_plasma_frequency_eV": 5.27, "resistivity_times_mean_free_path_along_best_axis_1e-16_ohm_m2": 11.4, "resistivity_times_mean_free_path_along_worst_axis_1e-16_ohm_m2": 14.0}, "structure": {"cell": {"a": 6.392, "b": 9, "c": 3.182}, "sites": [["Sc", "2a", 0, 0, 0], ["Nb", "2b", 0.5, 0, 0], ["Nb", "4f", 0.25, 0.25, 0.5], ["C", "4h", 0.2578, 0, 0.5], ["C", "4i", 0, 0.2527, 0]], "relaxed_in": "r²SCAN", "starting_structure": "a calculated one from the Alexandria database"}, "ground_state": {"method": "r²SCAN", "program": "dft", "energy_above_hull_meV_per_atom": 0, "magnetic_order": "none"}, "notes_on_the_results": {"notes": ["The plasma frequency is 5.27 eV along b, 5.26 along a and 4.84 along c, with a root mean square of 5.13. On their own k-mesh, these sums have 0.29 states per eV and atom at the Fermi level.", "The resistivity times λ is 11.4 × 10⁻¹⁶ Ω m² along b, 12.0 along a and 14.0 along c, with a harmonic mean of 12.4."]}, "run_times": {"this_property": ["r²SCAN single point with band energies, 2 runs (8 atoms, 432 k-points): 8 s (bands at 320 k-points) and 12 s (bands at 144 k-points) on 4 vCPUs.", "r²SCAN single point with band energies, 3 runs (8 atoms, 432 k-points): from 5 s (bands at 387 k-points) to 7 s (bands at 944 k-points) on 16 vCPUs (AMD EPYC), summing to 18 s.", "BoltzTraP2, band interpolation and Boltzmann transport, 3 runs (8 atoms, 6 bands): from 9 s (144 irreducible k-points) to 14 s (944 irreducible k-points) on 4 vCPUs (AMD EPYC), summing to 37 s.", "Together these used 8.6 vCPU-minutes."]}}